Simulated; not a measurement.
{"material": "YCu₂ on diamond(001)", "family": "contacts to diamond", "design": {"semiconductor": "diamond", "face": "(001)", "contact": "YCu2", "termination": null}, "name": "YCu₂ on diamond(001)", "semiconductor": "diamond", "semiconductor_face": "(001)", "contact": "YCu2", "contact_structure": "relaxed from COD 2310298", "contact_space_group": "Imma", "spin": "none, so any magnetic order is left out", "terminating_element": null, "segregated_element": null, "method": "Periodic cells of alternating semiconductor and contact, each with two interfaces and its own orientation of the contact, which takes the strain. The learned potential PET-MAD chose each cell's endings and arrangement. Our DFT code then relaxed all but the semiconductor's middle in r²SCAN (PAW, 480 eV). A barrier joins r²SCAN's Fermi level to the bulk's HSE06 band edges through the electrostatic potential in that middle, with spin–orbit coupling in the valence edge. It and the interface energy are means of the cell's two interfaces. The interface energy is against the bulk semiconductor and the strained contact, whose strain energy is the learned potential's, at the chemical potentials given, which are in the middle of any range that is left free, and against the pure element for any added atoms. That with no reservoir has each cell at the potentials that favour it least, of those that the two crystals allow. A relaxation has settled once its forces are under 0.12 eV/Å and the next step promises under 0.03 eV, or once they are under 0.35 eV/Å and two steps have gained under 0.03 eV.", "check_against_measurements": {"summary": "This method failed its comparison with measurements on such contacts. Against published hole barriers of 38 contacts on bare or terminated diamond, it was 0.62 eV off (root mean square), and 0.31 eV too high on average. The difference between two contacts or terminations was 0.66 eV off, which ties with the 0.67 eV of predicting none. Compounds and interface energies are unchecked. That comparison came before terminated faces were made to keep their order, and a rerun of most of those cases was no better. The calculated gap is 5.30 eV, against a measured 5.47 (as quoted by Baumann and Nemanich, Journal of Applied Physics 83, 2072, 1998). So these values are this method's, and aren't known to be a real contact's.", "properties": {}}, "notes": ["with one cell, the barrier is that of the arrangement found, and another search could give a different one", "every interface is clean and at 0 K; the search lets the outer 3 to 4 Å of each crystal mix, which for a reactive metal can take up most or all of the contact, as that may be only 11 Å thick", "the search is short and can miss the lowest arrangement, and the barriers have no image lowering or band bending", "the k-mesh is shifted to leave out the zone's centre, so states at a band's very edge aren't sampled; a negative barrier means that the Fermi level lies in the band, and its size is rough", "VASP supplied the band edges' small steps from the k-mesh to the true extrema, and the spin–orbit shift"], "electron_barrier_eV": 4.31, "hole_barrier_eV": 0.99, "hse06_band_gap_eV": 5.3, "interface_energy_J_per_m2": 3.27, "interface_energy_with_no_reservoir_J_per_m2": 3.49, "values_are": "means over the cells", "cells_without_a_result": 0, "barrier_standard_error_eV": 0.14, "barrier_standard_error_is": "from the 0.14 eV by which such a contact's cells usually scatter", "chemical_potentials_against_the_elements_eV": {"C": 0.0, "Y": -0.39, "Cu": -0.19}, "cells": [{"contact_face": "(101)", "contact_strains_percent": [3.8, -4.6], "area_angstrom2": 57.1, "formula": "C180Cu24Y16", "electron_barrier_eV": 4.31, "hole_barrier_eV": 0.99, "interface_energy_J_per_m2": 3.27, "rough_electron_barriers_at_the_semiconductors_upper_and_lower_faces_from_the_field_in_its_middle_eV": [4.22, 4.39], "k_mesh": [6, 4, 1], "largest_force_eV_per_angstrom": 0.148, "relaxation_settled": true, "thickest_mixed_layer_angstrom": 0.0, "contact_atoms": 40, "contact_atoms_over_3.6_angstrom_from_the_semiconductors": 23, "structure_from_the_learned_potential": {"lattice_angstrom": [[2.518, 5.035, 0.0], [-10.071, 2.518, 0.0], [-0.426, -2.853, 31.453]], "species": ["Cu", "Cu", "Cu", "Cu", "Cu", "Cu", "Cu", "Cu", "Y", "Y", "Y", "Y", "C", "C", "C", "C", "C", "C", "C", "C", "C", "C", "C", "C", "C", "C", "C", "C", "C", "C", "C", "C", "C", "C", "C", "C", "C", "C", "C", "C", "C", "C", "C", "C", "C", "C", "C", "C", "C", "C", "C", "C", "C", "C", "C", "C", "C", "C", "C", "C", "C", "C", "C", "C", "C", "C", "C", "C", "C", "C", "C", "C", "C", "C", "C", "C", "C", "C", "C", "C", "C", "C", "C", "C", "C", "C", "C", "C", "C", "C", "C", "C", "C", "C", "C", "C", "C", "C", "C", "C", "C", "C", "C", "C", "C", "C", "C", "C", "C", "C", "C", "C", "C", "C", "C", "C", "C", "C", "C", "C", "C", "C", "C", "C", "C", "C", "C", "C", "C", "C", "C", "C", "C", "C", "C", "C", "C", "C", "C", "C", "C", "C", "C", "C", "C", "C", "C", "C", "C", "C", "C", "C", "C", "C", "C", "C", "C", "C", "C", "C", "C", "C", "C", "C", "C", "C", "C", "C", "C", "C", "C", "C", "C", "C", "C", "C", "C", "C", "C", "C", "C", "C", "C", "C", "C", "C", "C", "C", "C", "C", "C", "C", "Y", "Y", "Y", "Y", "Cu", "Cu", "Cu", "Cu", "Cu", "Cu", "Cu", "Cu", "Y", "Y", "Y", "Y", "Cu", "Cu", "Cu", "Cu", "Cu", "Cu", "Cu", "Cu", "Y", "Y", "Y", "Y"], "cartesian_positions_angstrom": [[1.008, 3.33, -14.12], [-4.011, 4.468, -14.112], [-2.451, 0.667, -14.059], [-4.932, 6.829, -14.028], [-6.038, 3.514, -13.117], [-0.952, 2.334, -13.038], [-1.857, 4.632, -12.963], [-6.868, 5.937, -12.882], [-3.765, 2.314, -11.702], [-8.564, 3.703, -11.622], [0.802, 4.849, -11.368], [-4.273, 5.383, -11.274], [-7.372, 5.981, -11.11], [-7.499, 6.213, -9.789], [0.007, 3.263, -9.775], [-2.543, 3.321, -9.754], [-5.061, 1.696, -9.757], [-2.53, 1.661, -9.755], [-5.029, 3.364, -9.752], [-0.015, 1.654, -9.746], [-5.056, 6.826, -9.679], [-7.545, 3.336, -9.619], [-1.266, 3.658, -8.977], [1.267, 3.69, -8.958], [-3.793, 1.342, -8.935], [-1.268, 1.335, -8.928], [-3.78, 3.685, -8.916], [-6.268, 3.702, -8.904], [-3.769, 6.414, -8.908], [-6.287, 6.372, -8.898], [-8.827, 3.762, -8.878], [-1.268, 5.019, -8.135], [-3.772, 5.033, -8.092], [1.232, 5.03, -8.092], [-6.253, 5.026, -8.06], [-8.747, 5.008, -7.986], [-8.894, 2.529, -7.952], [-1.261, 2.511, -7.937], [-3.783, 2.512, -7.92], [-6.283, 2.527, -7.898], [-0.013, 5.026, -7.195], [-2.515, 5.021, -7.183], [-5.017, 5.036, -7.154], [-7.517, 5.025, -7.12], [-0.05, -0.003, -7.112], [0.014, 2.512, -7.102], [-2.518, 2.504, -7.075], [-7.57, 2.522, -7.079], [-5.033, 2.512, -7.052], [0.005, 3.784, -6.248], [-2.515, 3.777, -6.232], [-2.522, 1.231, -6.235], [-7.558, 6.285, -6.228], [-5.04, 6.289, -6.233], [-2.514, 6.267, -6.228], [-5.026, 3.784, -6.219], [-0.01, 1.254, -6.218], [-7.554, 3.773, -6.208], [-3.78, 6.279, -5.343], [1.256, 3.776, -5.337], [-3.775, 3.784, -5.333], [-1.253, 3.78, -5.347], [-8.818, 3.781, -5.328], [-6.294, 6.293, -5.339], [-3.773, 1.24, -5.338], [-1.266, 1.249, -5.339], [-6.29, 3.785, -5.331], [-6.291, 2.511, -4.457], [1.255, 2.516, -4.44], [-3.775, 2.511, -4.452], [-1.257, 5.028, -4.446], [-8.807, 2.518, -4.447], [1.256, 5.037, -4.445], [-1.263, 2.514, -4.455], [-6.297, 5.038, -4.442], [-3.773, 5.034, -4.443], [-7.553, 2.518, -3.561], [-7.553, 5.036, -3.561], [-5.036, 2.518, -3.561], [-5.036, 5.036, -3.561], [-2.518, 2.518, -3.561], [-2.518, 5.036, -3.561], [0.0, 0.0, -3.561], [0.0, 2.518, -3.561], [0.0, 5.036, -3.561], [-7.553, 3.777, -2.67], [-7.553, 6.294, -2.67], [-5.036, 3.777, -2.67], [-5.036, 6.294, -2.67], [-2.518, 3.777, -2.67], [-5.036, 1.259, -2.67], [0.0, 1.259, -2.67], [0.0, 3.777, -2.67], [-2.518, 1.259, -2.67], [-3.777, 6.294, -1.78], [-6.294, 3.777, -1.78], [-3.777, 1.259, -1.78], [-3.777, 3.777, -1.78], [-1.259, 1.259, -1.78], [-1.259, 3.777, -1.78], [-6.294, 6.294, -1.78], [-8.812, 3.777, -1.78], [1.259, 3.777, -1.78], [-6.294, 2.518, -0.89], [-6.294, 5.036, -0.89], [-3.777, 2.518, -0.89], [-3.777, 5.036, -0.89], [-1.259, 2.518, -0.89], [-1.259, 5.036, -0.89], [-8.812, 2.518, -0.89], [1.259, 2.518, -0.89], [1.259, 5.036, -0.89], [-2.518, 5.036, 0.0], [-5.036, 2.518, 0.0], [0.0, 5.036, 0.0], [-2.518, 2.518, 0.0], [0.0, 0.0, 0.0], [0.0, 2.518, 0.0], [-5.036, 5.036, 0.0], [-7.553, 2.518, 0.0], [-7.553, 5.036, 0.0], [-2.518, 6.294, 0.89], [-5.036, 3.777, 0.89], [-2.518, 1.259, 0.89], [-2.518, 3.777, 0.89], [0.0, 1.259, 0.89], [0.0, 3.777, 0.89], [-5.036, 6.294, 0.89], [-7.553, 3.777, 0.89], [-7.553, 6.294, 0.89], [-1.259, 3.777, 1.78], [-3.777, 1.259, 1.78], [1.259, 3.777, 1.78], [-1.259, 1.259, 1.78], [-6.294, 6.294, 1.78], [-8.812, 3.777, 1.78], [-3.777, 3.777, 1.78], [-3.777, 6.294, 1.78], [-6.294, 3.777, 1.78], [-1.259, 5.036, 2.67], [-3.777, 2.518, 2.67], [1.259, 5.036, 2.67], [-1.259, 2.518, 2.67], [-8.812, 2.518, 2.67], [1.259, 2.518, 2.67], [-3.777, 5.036, 2.67], [-6.294, 2.518, 2.67], [-6.294, 5.036, 2.67], [0.0, 2.518, 3.561], [0.0, 5.036, 3.561], [-7.553, 5.036, 3.561], [0.0, 0.0, 3.561], [-5.036, 5.036, 3.561], [-7.553, 2.518, 3.561], [-2.518, 2.518, 3.561], [-2.518, 5.036, 3.561], [-5.036, 2.518, 3.561], [-2.52, 6.292, 4.408], [-2.513, 1.261, 4.408], [0.016, 1.244, 4.413], [-5.058, 6.298, 4.421], [-7.594, 6.294, 4.449], [-7.524, 3.779, 4.448], [-5.023, 3.781, 4.497], [-0.024, 3.785, 4.49], [-2.512, 3.773, 4.513], [-3.774, 1.244, 5.251], [-3.798, 6.303, 5.258], [-1.238, 1.257, 5.256], [-8.746, 3.77, 5.299], [-6.372, 6.299, 5.315], [1.225, 3.764, 5.401], [-3.772, 3.782, 5.424], [-6.277, 3.806, 5.426], [-1.262, 3.769, 5.458], [1.179, 2.432, 6.175], [-8.812, 2.524, 6.206], [1.257, 5.11, 6.237], [-6.259, 5.123, 6.238], [-3.77, 2.411, 6.233], [-6.294, 2.455, 6.235], [-3.77, 5.142, 6.252], [-1.26, 2.414, 6.267], [-1.26, 5.132, 6.292], [-7.587, 2.201, 7.025], [0.037, 0.322, 7.037], [-0.001, 5.463, 7.058], [0.07, 2.056, 7.059], [-2.503, 2.043, 7.06], [-5.02, 2.121, 7.058], [-2.533, 5.523, 7.099], [-5.097, 5.513, 7.09], [-7.775, 5.295, 8.288], [-3.516, 3.752, 8.452], [-1.208, 1.127, 8.922], [-6.414, 1.964, 8.995], [-0.464, 3.797, 9.951], [-5.575, 4.884, 10.096], [-8.989, 2.335, 10.118], [-3.922, 1.039, 10.13], [-7.533, 3.976, 11.101], [-2.41, 2.768, 11.111], [1.664, 3.836, 11.14], [-3.363, 5.079, 11.217], [-5.063, 2.868, 12.263], [-0.038, 1.614, 12.298], [-5.784, 6.237, 12.604], [-0.724, 4.961, 12.584], [-7.494, 3.972, 13.634], [-2.449, 2.709, 13.624], [-3.366, 5.129, 13.686], [1.659, 3.85, 13.677], [-9.433, 2.969, 14.851], [-4.381, 1.722, 14.852], [-5.319, 4.166, 14.896], [-0.277, 2.872, 14.91], [-7.025, 1.902, 15.878], [-2.013, 0.577, 15.903], [-7.721, 5.22, 16.343], [-2.741, 3.946, 16.268]]}, "structure_relaxed_in_r2scan": {"lattice_angstrom": [[2.518, 5.035, 0.0], [-10.071, 2.518, 0.0], [-0.308, -2.771, 31.555]], "species": ["Cu", "Cu", "Cu", "Cu", "Cu", "Cu", "Cu", "Cu", "Y", "Y", "Y", "Y", "C", "C", "C", "C", "C", "C", "C", "C", "C", "C", "C", "C", "C", "C", "C", "C", "C", "C", "C", "C", "C", "C", "C", "C", "C", "C", "C", "C", "C", "C", "C", "C", "C", "C", "C", "C", "C", "C", "C", "C", "C", "C", "C", "C", "C", "C", "C", "C", "C", "C", "C", "C", "C", "C", "C", "C", "C", "C", "C", "C", "C", "C", "C", "C", "C", "C", "C", "C", "C", "C", "C", "C", "C", "C", "C", "C", "C", "C", "C", "C", "C", "C", "C", "C", "C", "C", "C", "C", "C", "C", "C", "C", "C", "C", "C", "C", "C", "C", "C", "C", "C", "C", "C", "C", "C", "C", "C", "C", "C", "C", "C", "C", "C", "C", "C", "C", "C", "C", "C", "C", "C", "C", "C", "C", "C", "C", "C", "C", "C", "C", "C", "C", "C", "C", "C", "C", "C", "C", "C", "C", "C", "C", "C", "C", "C", "C", "C", "C", "C", "C", "C", "C", "C", "C", "C", "C", "C", "C", "C", "C", "C", "C", "C", "C", "C", "C", "C", "C", "C", "C", "C", "C", "C", "C", "C", "C", "C", "C", "C", "C", "Y", "Y", "Y", "Y", "Cu", "Cu", "Cu", "Cu", "Cu", "Cu", "Cu", "Cu", "Y", "Y", "Y", "Y", "Cu", "Cu", "Cu", "Cu", "Cu", "Cu", "Cu", "Cu", "Y", "Y", "Y", "Y"], "cartesian_positions_angstrom": [[1.03, 3.425, -14.153], [-4.013, 4.537, -14.094], [-2.46, 0.728, -14.018], [-4.96, 6.917, -14.054], [-6.051, 3.616, -13.126], [-0.926, 2.403, -13.02], [-1.854, 4.658, -12.944], [-6.86, 6.063, -12.898], [-3.782, 2.368, -11.674], [-8.602, 3.907, -11.603], [0.874, 4.952, -11.295], [-4.257, 5.417, -11.234], [-7.344, 5.964, -11.105], [-7.488, 6.225, -9.78], [0.015, 3.274, -9.792], [-2.54, 3.366, -9.772], [-5.059, 1.693, -9.759], [-2.54, 1.678, -9.759], [-5.029, 3.387, -9.76], [-0.018, 1.644, -9.746], [-5.056, 6.822, -9.641], [-7.544, 3.301, -9.635], [-1.26, 3.68, -8.985], [1.277, 3.699, -8.953], [-3.793, 1.347, -8.933], [-1.276, 1.344, -8.922], [-3.776, 3.69, -8.907], [-6.276, 3.702, -8.915], [-3.766, 6.41, -8.887], [-6.296, 6.366, -8.891], [-8.828, 3.761, -8.883], [-1.264, 5.032, -8.133], [-3.769, 5.04, -8.088], [1.237, 5.039, -8.082], [-6.271, 5.028, -8.06], [-8.754, 5.011, -7.995], [-8.886, 2.531, -7.954], [-1.262, 2.523, -7.948], [-3.781, 2.516, -7.924], [-6.279, 2.536, -7.899], [-0.015, 5.033, -7.186], [-2.511, 5.033, -7.182], [-5.022, 5.038, -7.161], [-7.528, 5.033, -7.123], [-0.04, 0.004, -7.115], [0.012, 2.516, -7.109], [-2.517, 2.517, -7.081], [-7.568, 2.532, -7.079], [-5.03, 2.524, -7.057], [0.006, 3.784, -6.248], [-2.514, 3.789, -6.236], [-2.518, 1.246, -6.235], [-7.558, 6.295, -6.232], [-5.04, 6.291, -6.234], [-2.512, 6.281, -6.231], [-5.028, 3.795, -6.218], [-0.011, 1.259, -6.222], [-7.548, 3.785, -6.212], [-3.776, 6.285, -5.344], [1.258, 3.778, -5.343], [-3.772, 3.791, -5.337], [-1.256, 3.788, -5.349], [-8.815, 3.779, -5.336], [-6.296, 6.295, -5.341], [-3.774, 1.245, -5.343], [-1.262, 1.255, -5.336], [-6.29, 3.787, -5.331], [-6.291, 2.518, -4.452], [1.253, 2.518, -4.45], [-3.774, 2.517, -4.454], [-1.255, 5.036, -4.449], [-8.811, 2.52, -4.45], [1.26, 5.035, -4.449], [-1.262, 2.522, -4.455], [-6.297, 5.04, -4.446], [-3.776, 5.038, -4.446], [-7.553, 2.518, -3.561], [-7.553, 5.036, -3.561], [-5.036, 2.518, -3.561], [-5.036, 5.036, -3.561], [-2.518, 2.518, -3.561], [-2.518, 5.036, -3.561], [0.0, 0.0, -3.561], [0.0, 2.518, -3.561], [0.0, 5.036, -3.561], [-7.553, 3.777, -2.67], [-7.553, 6.294, -2.67], [-5.036, 3.777, -2.67], [-5.036, 6.294, -2.67], [-2.518, 3.777, -2.67], [-5.036, 1.259, -2.67], [0.0, 1.259, -2.67], [0.0, 3.777, -2.67], [-2.518, 1.259, -2.67], [-3.777, 6.294, -1.78], [-6.294, 3.777, -1.78], [-3.777, 1.259, -1.78], [-3.777, 3.777, -1.78], [-1.259, 1.259, -1.78], [-1.259, 3.777, -1.78], [-6.294, 6.294, -1.78], [-8.812, 3.777, -1.78], [1.259, 3.777, -1.78], [-6.294, 2.518, -0.89], [-6.294, 5.036, -0.89], [-3.777, 2.518, -0.89], [-3.777, 5.036, -0.89], [-1.259, 2.518, -0.89], [-1.259, 5.036, -0.89], [-8.812, 2.518, -0.89], [1.259, 2.518, -0.89], [1.259, 5.036, -0.89], [-2.518, 5.036, 0.0], [-5.036, 2.518, 0.0], [0.0, 5.036, 0.0], [-2.518, 2.518, 0.0], [0.0, 0.0, 0.0], [0.0, 2.518, 0.0], [-5.036, 5.036, 0.0], [-7.553, 2.518, 0.0], [-7.553, 5.036, 0.0], [-2.518, 6.294, 0.89], [-5.036, 3.777, 0.89], [-2.518, 1.259, 0.89], [-2.518, 3.777, 0.89], [0.0, 1.259, 0.89], [0.0, 3.777, 0.89], [-5.036, 6.294, 0.89], [-7.553, 3.777, 0.89], [-7.553, 6.294, 0.89], [-1.259, 3.777, 1.78], [-3.777, 1.259, 1.78], [1.259, 3.777, 1.78], [-1.259, 1.259, 1.78], [-6.294, 6.294, 1.78], [-8.812, 3.777, 1.78], [-3.777, 3.777, 1.78], [-3.777, 6.294, 1.78], [-6.294, 3.777, 1.78], [-1.259, 5.036, 2.67], [-3.777, 2.518, 2.67], [1.259, 5.036, 2.67], [-1.259, 2.518, 2.67], [-8.812, 2.518, 2.67], [1.259, 2.518, 2.67], [-3.777, 5.036, 2.67], [-6.294, 2.518, 2.67], [-6.294, 5.036, 2.67], [0.0, 2.518, 3.561], [0.0, 5.036, 3.561], [-7.553, 5.036, 3.561], [0.0, 0.0, 3.561], [-5.036, 5.036, 3.561], [-7.553, 2.518, 3.561], [-2.518, 2.518, 3.561], [-2.518, 5.036, 3.561], [-5.036, 2.518, 3.561], [-2.519, 6.29, 4.415], [-2.512, 1.259, 4.415], [0.017, 1.251, 4.417], [-5.054, 6.3, 4.422], [-7.587, 6.295, 4.447], [-7.522, 3.775, 4.448], [-5.025, 3.776, 4.49], [-0.016, 3.782, 4.492], [-2.512, 3.779, 4.507], [-3.774, 1.25, 5.27], [-3.798, 6.304, 5.271], [-1.235, 1.256, 5.27], [-8.744, 3.76, 5.303], [-6.371, 6.309, 5.313], [1.236, 3.766, 5.398], [-3.774, 3.778, 5.424], [-6.28, 3.791, 5.416], [-1.258, 3.779, 5.455], [1.206, 2.436, 6.168], [-8.816, 2.519, 6.216], [1.26, 5.1, 6.237], [-6.249, 5.12, 6.202], [-3.77, 2.423, 6.24], [-6.298, 2.457, 6.243], [-3.778, 5.135, 6.257], [-1.241, 2.431, 6.269], [-1.259, 5.125, 6.306], [-7.599, 2.183, 7.043], [0.027, 0.31, 7.053], [0.011, 5.444, 7.078], [0.097, 2.077, 7.074], [-2.492, 2.076, 7.083], [-5.022, 2.126, 7.074], [-2.537, 5.509, 7.124], [-5.125, 5.509, 7.097], [-7.822, 5.37, 8.383], [-3.538, 3.748, 8.473], [-1.176, 1.225, 8.922], [-6.394, 1.956, 8.997], [-0.386, 3.911, 9.891], [-5.545, 4.905, 10.125], [-8.977, 2.395, 10.098], [-3.873, 1.095, 10.147], [-7.478, 3.968, 11.126], [-2.341, 2.869, 11.129], [1.709, 3.887, 11.178], [-3.329, 5.161, 11.273], [-4.987, 2.913, 12.314], [0.016, 1.692, 12.297], [-5.712, 6.317, 12.604], [-0.632, 5.042, 12.606], [-7.424, 4.049, 13.658], [-2.363, 2.803, 13.68], [-3.285, 5.241, 13.749], [1.72, 3.934, 13.716], [-9.347, 3.094, 14.896], [-4.287, 1.842, 14.944], [-5.25, 4.308, 14.944], [-0.198, 3.001, 15.001], [-6.932, 2.066, 15.96], [-1.908, 0.727, 15.976], [-7.632, 5.407, 16.431], [-2.656, 4.094, 16.363]]}}], "notes_on_the_results": {"notes": ["the search could add or remove atoms at the chemical potentials given, as if from a reservoir, and the interface energy includes what that gained; had the two crystals been their only source, with pure elements left over, the same cells would give 3.49 J/m², or less if those elements reacted in turn"]}, "run_times": ["structure search with the learned potential PET-MAD, 2 runs (220 atoms): 1,318 to 2,175 s each on 16 vCPUs (AMD EPYC).", "r²SCAN relaxation in our DFT code (220 atoms): 1,801 s on 16 vCPUs (Intel Xeon).", "r²SCAN single point in our DFT code (220 atoms): 1,133 s on 16 vCPUs (AMD EPYC)."]}